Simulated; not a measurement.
{"formula": "CaFePoO6", "space_group": "P-31c", "property": "relaxed structure and formation energy", "method": {"name": "r²SCAN+U (U = 2.5 eV on Fe)", "program": "our DFT code", "known_error": "On oxides and halides with a U in our tests, it missed measured formation enthalpies by 0.03 eV per atom and volumes by 1% on average."}, "notes": ["DFT took every step of the relaxation. No distortion of lower symmetry was looked for, except any that an order of spins or orbitals brings, so the crystal may be unstable against one.", "The values with spin–orbit coupling rest on a further run, with no atom moved and the spins started along c. All the others leave it out. In our tests on six compounds, our DFT code and VASP differed by 0.01 eV per atom on average in the coupling's effect on the formation energy.", "The hull is built from a list of measured and predicted phases of these elements, in the same method. Most of those were relaxed by a learned potential and then loosely by DFT, which in a few left the potential's cell as it was.", "The energies of the metals with a U, and of O₂, F₂ and Cl₂, each have a shift that is fitted to measured formation enthalpies.", "The density takes Po's mass number as 209.", "Our list of phases has no other structure of this formula, so none was compared.", "Nearly all the compounds of Po from which the hull is built are copies of like elements' compounds, so a missing competing phase is likelier than usual.", "Polonium has no stable isotope, so this crystal is radioactive.", "In our tests on oxides, the gap in r²SCAN with a U missed measured ones by 0.5 eV on average, and was about as often too wide as too narrow.", "r²SCAN+U can choose the wrong magnetic order, or give one to a crystal that really has none."], "caution": "Some of these results are doubtful; see the notes after them.", "structure": {"cell": {"a": 5.245, "c": 10.106}, "sites": [["Ca", "2b", 0, 0, 0], ["Fe", "2c", "1/3", "2/3", 0.25], ["Po", "2d", "2/3", "1/3", 0.25], ["O", "12i", 0.0142, 0.3758, 0.1407]], "relaxed_in": "r²SCAN+U (U = 2.5 eV on Fe)", "before_relaxation": {"source": "a guess, made by putting other elements into another crystal's structure, with its cell estimated from like compounds, by learned potentials and a fit to DFT's volumes", "left_out_as_compressed": true, "compared_with": "the relaxed cell, which is over 3% larger"}}, "values": {"formation_energy_eV_per_atom": -1.56, "energy_above_hull_meV_per_atom": 100, "band_gap_eV": 0.67, "gap_is_direct": false, "least_direct_gap_eV": 0.8, "density_g_per_cm3": 5.53, "volume_Å3_per_atom": 13.37, "magnetic_order": "ferromagnetic", "kind_of_order_is_decided_in_this_method": true, "net_moment_μB_per_formula_unit": 4.0, "formation_energy_with_spin_orbit_eV_per_atom": -1.481, "band_gap_with_spin_orbit_eV": 0.67, "dimensions_of_bonding": 3, "is_polar": false, "nearest_neighbours_Å": {"Fe–O": 1.95, "Po–O": 2.05, "Ca–O": 2.4}, "neighbours": {"Ca": "6 O at 2.40 Å [CaO₆ octahedron]", "Fe": "6 O at 1.95 Å [FeO₆ octahedron, angles 84 to 95°]", "Po": "6 O at 2.05 Å [PoO₆ octahedron, angles 79 to 95°]", "O": "1 Fe at 1.95 Å, 1 Po at 2.05 Å (Fe–O–Po 99°) and 1 Ca at 2.40 Å"}, "shortest_distances_of_other_pairs_Å": {"Fe–Po": 3.03, "Ca–Fe": 3.94, "Ca–Po": 3.94}, "lowest_mixture_of_other_formulas": [{"formula": "CaPo3O8", "space_group": "C2/c", "share_of_atoms": 0.333, "formation_energy_eV_per_atom": -1.49, "structure_is_by_analogy": true}, {"formula": "Fe2O3", "space_group": "R-3c", "share_of_atoms": 0.278, "formation_energy_eV_per_atom": -1.703, "structure_is_from": "the Materials Project"}, {"formula": "Ca3PoO6", "space_group": "R-3", "share_of_atoms": 0.278, "formation_energy_eV_per_atom": -2.487, "structure_is_by_analogy": true}, {"formula": "O2", "share_of_atoms": 0.111}], "energy_above_that_mixture_meV_per_atom": 100}, "notes_on_the_results": {"notes": ["Through its 6 O, Ca shares corners with 6 Fe and 6 Po. Through its 6 O, Fe shares edges with 3 Po, and corners with 6 Ca. Through its 6 O, Po shares edges with 3 Fe, and corners with 6 Ca.", "The formation energy is relative to fcc Ca, Fe's fitted energy, simple cubic Po and O₂'s fitted energy.", "The relaxed crystal is itself among the listed phases, one built by analogy with a form of CaFeTeO₆.", "In its magnetic order, a distortion strains the crystal by up to 3.0% and shifts atoms by up to 0.09 Å, which is averaged out in the structure that is given. Before that averaging, Fe has 6 O (4 at 1.88 and 2 at 2.08 Å).", "Occupations of the d shells' natural orbitals, out of 1 for each spin, with U = 2.5 eV on Fe: Fe, majority 0.99 × 4, 0.71 and minority 0.38, 0.31, 0.16, 0.13, 0.12.", "The electrons with a U may settle in several states, and this is the lowest that a search found in this cell.", "The band gap is indirect, from Γ to M. Both edges of the gap belong to the majority spin. The least direct gap within one spin lies at M.", "Spin–orbit coupling changes the gap by at most a third, and on average narrows the direct gaps by under a third of the least one, so the bands are taken not to be inverted by it."]}, "run_times": {"relaxation_and_ground_state": ["Our DFT code, r²SCAN+U single point, 28 runs: from 12 s (18 atoms, 32 k-points, light settings) to 2.6 min (18 atoms, 48 k-points, spin-polarised) on 4 vCPUs (Intel Xeon), summing to 34 min.", "Our DFT code, r²SCAN+U single point, 20 runs (spin-polarised): from 10 s (36 atoms, 16 k-points, light settings) to 70 s (36 atoms, 54 k-points, light settings) on 16 vCPUs, summing to 10 min.", "Our DFT code, r²SCAN+U search for the lowest filling of the orbitals, 5 runs (18 atoms, 12 k-points, spin-polarised, light settings): 15 s to 11 min each on 4 vCPUs (Intel Xeon), summing to 17 min.", "Our DFT code, r²SCAN+U relaxation, 7 runs (18 atoms, spin-polarised): from 50 s (108 k-points, 6 steps) to 15 min (196 k-points, 20 steps) on 16 vCPUs, summing to 29 min.", "Our DFT code, r²SCAN+U single point with band energies, 3 runs (18 atoms, spin-polarised): from 32 s (60 k-points, bands at 15 k-points) to 60 s (180 k-points, bands at 145 k-points) on 16 vCPUs (Intel Xeon), summing to 2.1 min.", "Our DFT code, r²SCAN+U+SOC single point with band energies, 2 runs (18 atoms, 60 k-points): 3.1 min (bands at 15 k-points) and 3.6 min (with a search for the band edges over many further k-points) on 16 vCPUs.", "Together these used 16 vCPU-hours."]}}